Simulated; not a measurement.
{"formula": "Rb2CdSnBr6", "space_group": "R-3", "property": "electric field gradients and quadrupole couplings", "method": {"name": "r²SCAN+rVV10", "program": "dft", "known_error": "In our tests on 74 crystals, 83 quadrupole couplings of various elements lay typically 10% from the measured ones, and within 25% four times in five, though small ones can be far off."}, "notes": ["The gradients are for atoms at rest. Vzz is the tensor's principal value of largest size. A coupling is the size of eQVzz/h, for the isotope's tabulated quadrupole moment Q (Stone, IAEA, INDC(NDS)-0833, 2021).", "Spin–orbit coupling is left out, which can move the gradients at and beside Sn. In our tests it moved some heavy elements' by next to nothing, and Bi's in Bi₂Se₃ by over half.", "The remaining notes are on the crystal's structure and ground state.", "The gap of a halide in r²SCAN+rVV10 is typically 25 to 35% too narrow, by our tests."], "structure": {"cell": {"a": 7.987, "c": 18.661}, "sites": [["Rb", "6c", 0, 0, 0.2458], ["Cd", "3a", 0, 0, 0], ["Sn", "3b", 0, 0, 0.5], ["Br", "18f", 0.0128, 0.4349, 0.7492]], "relaxed_in": "r²SCAN+rVV10", "starting_structure": "a calculated one from the Alexandria database"}, "values": {"sites": {"Rb": {"Vzz_1e21_V_per_m2": 1.99, "asymmetry": 0.0, "isotope": "87Rb", "quadrupole_coupling_size_MHz": 6.43, "highest_NQR_line_MHz": 3.21}, "Cd": {"Vzz_1e21_V_per_m2": 0.93, "asymmetry": 0.0}, "Sn": {"Vzz_1e21_V_per_m2": 1.44, "asymmetry": 0.0}, "Br": {"Vzz_1e21_V_per_m2": 23.1, "asymmetry": 0.02, "Vzz_axis": "towards a neighbouring Cd", "isotope": "79Br", "quadrupole_coupling_size_MHz": 172, "highest_NQR_line_MHz": 86.2}}}, "ground_state": {"method": "r²SCAN+rVV10", "program": "dft", "energy_above_hull_meV_per_atom": 39, "magnetic_order": "none"}, "notes_on_the_results": {"notes": ["Among the atoms of Br, Vzz lies along 3 different directions.", "By Löwdin's projections, Br's p orbital along the axis of Vzz holds 1.72 electrons, and the two across it 1.94 each on average. These counts move charge from anions to cations, so they compare only between sites with like neighbours, and to about 0.03 electron. In our tests such counts followed large changes of a gradient, but not always those of about 10%."]}, "run_times": {"this_property": ["r²SCAN+rVV10 single point with electric field gradients (10 atoms, 5×5×5 k-mesh): 15 s on 4 vCPUs (Intel Xeon).", "r²SCAN+rVV10 single point (10 atoms, 5×5×5 k-mesh): 27 s on 4 vCPUs (Intel Xeon).", "Together these used 2.8 vCPU-minutes."]}}